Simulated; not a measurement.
{"formula": "Zr2Rh12Si7", "space_group": "P-3", "property": "orbital make-up of the electronic states", "method": {"name": "r²SCAN, with Löwdin's projections of the states", "program": "our DFT code", "known_error": "In our tests on 61 crystals, our DFT code and VASP agreed within 0.05 eV on a centre and 1 point on a share nine times in ten, but another choice of orbitals often changes a share by 10 to 60% of itself, and typically moves a centre by 0.1 eV, or by 0.3 for an early metal's d and 0.7 for a metal's p."}, "notes": ["Our DFT code projects the states on free atoms' orbitals, made orthogonal by Löwdin's method, and our own script averages over energy, so counts and shares are approximate.", "A shell's centre is the mean energy of the middle 80% of its filled states, over all its element's atoms, and its marks are the means around their 10% and 90% points. Its count includes its share of the bonds, so a formally empty shell has one too.", "Energies are from the Fermi level, and states are counted down to −12 eV, or −17 for Zr 4d and Si 3p. A shell may have gaps between its marks, so its centre is a mean and needn't be a level. Weight in a distant band can pull a mark far out, and the centre too.", "Densities of states are of both spins, and are converged to about 5%, except beside narrow peaks and in dips. Those at the Fermi level are averaged over about 0.1 eV, so beside a steep edge they take in its tail.", "The rest of the states lies in shells that aren't named, such as most elements' outer s, or in no orbital, as between the atoms. Most metals' empty p shells aren't projected on, so their neighbours' counts and shares take in part of that weight."], "caution": "The crystal's structure or ground state is in some doubt; see the notes after the results.", "values": {"filled_shells": {"Zr 4d": {"electrons_per_atom": 2.8, "centre_eV": -2.82, "lower_mark_eV": -6.6, "upper_mark_eV": -0.7}, "Rh 4d": {"electrons_per_atom": 8.4, "centre_eV": -3.28, "lower_mark_eV": -5.8, "upper_mark_eV": -1.3}, "Si 3p": {"electrons_per_atom": 2.7, "centre_eV": -4.49, "lower_mark_eV": -6.4, "upper_mark_eV": -1.4}}, "states_at_the_fermi_level_per_eV_per_atom": 0.19, "mean_states_per_eV_per_atom_in_ranges_from_the_fermi_level": {"−1.5 to 0 eV": 0.55, "−0.3 to 0 eV": 0.22, "0 to 0.3 eV": 0.51, "0 to 1.5 eV": 0.55}, "shares_at_the_fermi_level_percent": {"Rh 4d": 64, "Zr 4d": 14, "Si 3p": 13, "the rest": 10}, "states_at_the_fermi_level_per_eV_per_atom_of_its_element": {"Zr 4d": 0.27, "Rh 4d": 0.21, "Si 3p": 0.072}}, "structure": {"cell": {"a": 9.595, "c": 3.782}, "sites": [["Zr", "2d", "1/3", "2/3", 0.2482], ["Rh", "6g", 0.0669, 0.4463, 0.7483], ["Rh", "6g", 0.1208, 0.2651, 0.2448], ["Si", "1a", 0, 0, 0], ["Si", "6g", 0.1138, 0.709, 0.7485]], "relaxed_in": "r²SCAN", "starting_structure": "a calculated one from the Alexandria database"}, "ground_state": {"method": "r²SCAN", "program": "our DFT code", "energy_above_hull_meV_per_atom": 5, "magnetic_order": "none"}, "notes_on_the_results": {"notes": ["Within 1.5 eV of the Fermi level the density of states, per eV and atom and averaged over about 0.1 eV, is highest (1.16) at the lower end of that range. Within 1.5 eV of the Fermi level it is lowest (0.19) at the Fermi level.", "The remaining notes are on the crystal's structure and ground state.", "The ground state's bands, in r²SCAN, touch or overlap only slightly, and that functional can close a real gap."]}, "run_times": {"this_property": ["Our DFT code, r²SCAN single point with density of states (21 atoms, 225 k-points, 1,088-point k-mesh for the density of states): 1.8 min on 16 vCPUs (Intel Xeon)."]}}